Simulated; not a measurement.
{"formula": "La8Co2Ru", "space_group": "C2/m", "property": "orbital make-up of the electronic states", "method": {"name": "r²SCAN, with Löwdin's projections of the states", "program": "our DFT code", "known_error": "In our tests on 61 crystals, our DFT code and VASP agreed within 0.05 eV on a centre and 1 point on a share nine times in ten, but another choice of orbitals often changes a share by 10 to 60% of itself, and typically moves a centre by 0.1 eV, or by 0.3 for an early metal's d and 0.7 for a metal's p."}, "notes": ["Our DFT code projects the states on free atoms' orbitals, made orthogonal by Löwdin's method, and our own script averages over energy, so counts and shares are approximate.", "A shell's centre is the mean energy of the middle 80% of its filled states, over all its element's atoms, and its marks are the means around their 10% and 90% points. Its count includes its share of the bonds, so a formally empty shell has one too.", "Energies are from the Fermi level, and states are counted down to −12 eV, or −17 for La 5d. A shell may have gaps between its marks, so its centre is a mean and needn't be a level. Weight in a distant band can pull a mark far out, and the centre too.", "Densities of states are of both spins, and are converged to about 5%, except beside narrow peaks and in dips. Those at the Fermi level are averaged over about 0.1 eV, so beside a steep edge they take in its tail.", "The rest of the states lies in shells that aren't named, such as most elements' outer s, or in no orbital, as between the atoms. Most metals' empty p shells aren't projected on, so their neighbours' counts and shares take in part of that weight.", "The d shell of La is wide enough to take in part of the neighbours' states, so its weight in the filled states and at the Fermi level can be too high.", "The f shell of La is empty in the free atom, so its count is mixed in from other states, and its weight in the filled states and at the Fermi level depends much on the projection.", "The remaining notes are on the crystal's structure and ground state.", "r²SCAN puts the magnetic metals Cr, Fe and Co too low in energy beside many of their compounds, so one that has been made can seem unstable, most of all where that element is among its competing phases."], "caution": "The crystal's structure or ground state is in some doubt; see the notes after the results.", "values": {"filled_shells": {"La 5d": {"electrons_per_atom": 2.2, "centre_eV": -1.42, "lower_mark_eV": -2.8, "upper_mark_eV": -0.3}, "La 4f": {"electrons_per_atom": 0.2, "centre_eV": -1.33, "lower_mark_eV": -2.4, "upper_mark_eV": -0.2}, "Co 3d": {"electrons_per_atom": 7.9, "centre_eV": -1.72, "lower_mark_eV": -2.3, "upper_mark_eV": -1.0}, "Ru 4d": {"electrons_per_atom": 7.4, "centre_eV": -2.3, "lower_mark_eV": -2.9, "upper_mark_eV": -1.2}}, "states_at_the_fermi_level_per_eV_per_atom": 0.83, "mean_states_per_eV_per_atom_in_ranges_from_the_fermi_level": {"−1.5 to 0 eV": 1.13, "−0.3 to 0 eV": 0.93, "0 to 0.3 eV": 0.98, "0 to 1.5 eV": 1.36}, "shares_at_the_fermi_level_percent": {"La 5d": 70, "Co 3d": 7, "La 4f": 7, "Ru 4d": 3, "the rest": 13}, "states_at_the_fermi_level_per_eV_per_atom_of_its_element": {"La 5d": 0.79, "La 4f": 0.077, "Co 3d": 0.32, "Ru 4d": 0.31}}, "structure": {"cell": {"a": 12.428, "b": 8.678, "c": 6.567, "beta": 102.33}, "sites": [["La", "4i", 0.162, 0, 0.7843], ["La", "4i", 0.4078, 0, 0.24], ["La", "8j", 0.1266, 0.2133, 0.2859], ["Co", "4i", 0.3164, 0, 0.5905], ["Ru", "2a", 0, 0, 0]], "relaxed_in": "r²SCAN", "starting_structure": "a calculated one from the Alexandria database"}, "ground_state": {"method": "r²SCAN", "program": "our DFT code", "energy_above_hull_meV_per_atom": 89, "magnetic_order": "none"}, "notes_on_the_results": {"notes": ["Within 1.5 eV of the Fermi level the density of states, per eV and atom and averaged over about 0.1 eV, is highest (1.89) at the lower end of that range. Within 1.5 eV of the Fermi level it is lowest (0.80) at −0.05 eV.", "The remaining notes are on the crystal's structure and ground state.", "The crystal's relaxation moved far from the starting structure."]}, "run_times": {"this_property": ["Our DFT code, r²SCAN single point with density of states (11 atoms, 150 k-points, 10×10×10 k-mesh for the density of states): 73 s on 16 vCPUs (AMD EPYC)."]}}